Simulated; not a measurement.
{"formula": "HfZrTi", "space_group": "P6_3/mmc", "property": "electron–phonon coupling and superconductivity", "method": {"name": "An attempt at harmonic phonons and their coupling to the electrons by linear response in r²SCAN, without spin–orbit coupling, and then at the isotropic Eliashberg equations, with an assumed μ* of 0.13, the conventional value (arXiv:cond-mat/9604124), which we take at the phonons' root mean square energy", "program": "dft", "known_error": "In our tests on 39 superconductors it gave 0.3 to 5.5 times the measured transition temperature, and typically 1.3 times, on 20 its λ was typically 1.5 times the value inferred from experiment, and a few metals that hardly superconduct, or don't, got transitions of up to 12 K."}, "caution": "Some of these results are doubtful; see the notes after them.", "values": {"electron_phonon_coupling_lambda": null, "superconducting_temperature_K": null}, "structure": {"cell": {"a": 4.867, "c": 6.096}, "sites": [["Hf", "2a", 0, 0, 0], ["Zr", "2c", "1/3", "2/3", 0.25], ["Ti", "2d", "1/3", "2/3", 0.75]], "relaxed_in": "r²SCAN", "starting_structure": "a calculated one from the Open Quantum Materials Database"}, "ground_state": {"method": "r²SCAN", "program": "dft", "energy_above_hull_meV_per_atom": 16, "magnetic_order": "antiferromagnetic", "kind_of_order_is_decided_in_this_method": false}, "notes_on_the_results": {"notes": ["No value is given. The ground state has moments, which a run in PBEsol didn't keep, and this calculation is of the crystal without them.", "The run's numbers follow all the same. They may be far off.", "The DFT code relaxed the crystal again in r²SCAN, where its volume is 0.3% smaller. Linear response gave its harmonic phonons and their coupling to the electrons, on a mesh that stands for a supercell 12 Å wide. The electrons' smearing of 0.4 eV, with which the phonons were calculated, can hide a weak charge-density wave. For the sums over the Fermi surface, the phonons and their coupling were interpolated onto a much denser mesh.", "Coupling: λ = 0.38, with 0.74 states per eV per atom at r²SCAN's Fermi level. The phonons that couple have a logarithmic mean of 15.9 meV and a root mean square of 18.7 meV, so λ⟨ω²⟩ = 134 meV². That product goes inversely as the mass of the atoms that move, so it weighs light atoms most, and compares the strength of scattering only between crystals of like masses. The highest phonon is 31.3 meV.", "Phonons under 16.6 meV give half of λ. By wavevector, the 39% of the zone that couples most strongly gives half. The three lowest of the 18 branches give 21%. By the atoms that move, Hf gives 0.13, Zr gives 0.12 and Ti gives 0.13.", "Transition: the isotropic Eliashberg equations give 0.21 K with an assumed repulsion of μ* = 0.13 at the phonons' root mean square energy, 0.54 K with 0.10 and none down to 0.1 K with 0.16. McMillan's formula gives 0.24 K, and Allen and Dynes's 0.25 K.", "The anisotropic equations, which let the gap vary over the Fermi surface as it can in a clean crystal, and follow the density of states away from the Fermi level, give 0.21 K. At a quarter of that temperature, the middle 90% of the states at the Fermi level have gaps of 0.027 to 0.036 meV, a spread of 26% of their mean. With a transition under 1 K, that spread is unsure, and isn't among the values.", "The coupling makes the electrons 1 + λ = 1.38 times as heavy, and with that their heat capacity over the temperature is γ = 7.22 mJ/(mol K²) per formula unit. The bands alone give a plasma energy of E = 3.2 eV and a Fermi speed of v = 0.33 × 10⁶ m/s, in the mean over directions. Without defects, the London penetration depth is then ħc√(1 + λ)/E = 73 nm. Mitrović's fit gives a superconducting gap of Δ = 0.0317 meV for the isotropic transition, and so a coherence length of ħv/(πΔ(1 + λ)) = 1580 nm.", "With an eighth of the points on the mesh for the Fermi surface, λ comes out within 1%, and the transition within 0.1 K. The full mesh's density of states is within 3% of the converged one. The phonons' own mesh wasn't refined. At q = (0.5, 0, 0) and q = (0.5, 0, 0.5) in the reciprocal axes of the cell that is given, where a distortion would double the primitive cell, the phonons are merely interpolated, so an instability there could be missed.", "The remaining notes are on the crystal's structure and ground state.", "The magnetic order is undecided, since the lowest states are too close to rank with confidence. Only some starts reach its moments, and DFT often gives such a metal moments that the real one lacks, so this one's may not be real."]}, "run_times": {"this_property": ["r²SCAN single point, 2 runs (6 atoms): 5 s (100 k-points) and 9 s (800 k-points) on 4 vCPUs (Intel Xeon).", "r²SCAN relaxation (6 atoms, 384 k-points, 5 steps): 19 s on 4 vCPUs (Intel Xeon).", "r²SCAN DFPT electron–phonon coupling with its ground state, Boltzmann resistivity and Eliashberg equations (6 atoms, 486 k-points, 18-point q-mesh, 9,216-point fine k- and q-mesh): 6.2 min on 60 vCPUs (Intel Xeon).", "Together these used 6.2 vCPU-hours."]}}